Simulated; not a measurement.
{"material": "amorphous Ge₅₀Si₁₄Se₃₆", "nominal_atomic_percent": {"Ge": 50.0, "Se": 36.0, "Si": 14.0}, "how_its_cells_were_made": "A learned potential (a NEP) cooled 6 melts of about 100 atoms (starting temperature 1200 K) at 0.7 K/ps, under 0.3 GPa, and another, PET-MAD, annealed them. VASP, in r²SCAN+rVV10 without spin, then relaxed each glass's atoms and volume at 0 K. The melts were cooled under a load, which was chosen to bring six trial glasses near their measured densities. So fast a quench leaves more disorder than a real glass has, and the composition may really crystallise or unmix.", "cell": "Number 3 of 6. One cell's values scatter about the glass's.", "atoms_in_the_cell": {"Ge": 50, "Se": 36, "Si": 14}, "structure": {"method": "A learned potential's quench, last relaxed in r²SCAN+rVV10 by our DFT code.", "cubic_cell_side_angstrom": 13.703, "positions_angstrom": {"Ge": [[1.3, 11.38, 2.27], [12.83, 8.29, 1.58], [4.08, 5.28, 9.65], [6.47, 7.27, 5.27], [0.51, 3.18, 5.11], [9.16, 2.21, 0.97], [0.29, 4.94, 1.95], [7.06, 0.87, 10.44], [3.33, 6.94, 1.77], [0.01, 8.65, 12.99], [3.59, 2.92, 10.33], [3.63, 3.64, 0.66], [8.15, 2.36, 6.71], [5.26, 5.18, 6.08], [1.86, 0.02, 7.61], [0.39, 13.41, 3.29], [5.71, 0.39, 12.44], [11.7, 9.64, 11.74], [10.07, 1.2, 3.16], [3.72, 1.91, 12.57], [11.73, 2.0, 7.63], [3.19, 2.86, 3.05], [7.22, 0.73, 0.63], [12.9, 13.52, 10.38], [2.45, 8.57, 9.28], [11.77, 13.2, 2.53], [13.6, 12.94, 12.73], [1.49, 4.67, 13.55], [5.35, 1.9, 8.93], [9.53, 2.07, 8.67], [8.06, 13.65, 3.84], [2.93, 5.64, 7.25], [10.97, 6.5, 6.67], [9.58, 3.01, 4.8], [4.81, 10.12, 6.62], [2.58, 10.91, 9.95], [0.42, 0.63, 5.62], [0.16, 9.55, 3.44], [3.22, 7.13, 11.09], [4.59, 11.62, 8.7], [1.7, 2.13, 8.94], [6.49, 3.8, 7.71], [1.46, 1.07, 13.37], [3.32, 10.65, 12.28], [1.18, 10.87, 13.49], [13.04, 2.32, 9.68], [11.61, 0.18, 0.18], [11.88, 4.39, 10.88], [8.23, 12.23, 0.7], [0.24, 7.57, 8.73]], "Se": [[11.62, 3.77, 5.88], [11.95, 10.18, 4.81], [6.35, 11.02, 10.21], [10.39, 8.81, 8.21], [10.39, 5.25, 8.84], [2.21, 5.17, 3.47], [10.08, 12.1, 13.06], [6.06, 0.63, 2.68], [3.6, 11.38, 2.93], [7.35, 7.41, 9.24], [8.53, 6.83, 4.11], [5.98, 4.01, 4.07], [2.43, 3.18, 6.88], [5.08, 8.13, 3.36], [10.77, 12.33, 9.91], [10.32, 7.53, 11.81], [8.32, 12.28, 7.38], [7.06, 9.43, 6.12], [8.47, 11.31, 3.16], [1.71, 8.64, 4.99], [13.01, 2.83, 2.41], [10.73, 9.43, 1.4], [8.56, 4.5, 1.38], [11.9, 13.7, 6.36], [5.03, 5.56, 0.67], [5.08, 13.58, 5.64], [7.51, 4.63, 11.55], [13.44, 6.53, 6.69], [4.37, 8.5, 12.65], [6.74, 10.52, 0.03], [0.16, 2.95, 12.57], [12.01, 6.18, 2.26], [4.28, 8.12, 7.83], [0.38, 5.62, 10.24], [10.12, 2.27, 12.39], [13.29, 10.65, 7.79]], "Si": [[8.94, 13.56, 9.22], [9.58, 7.22, 9.71], [4.27, 0.09, 7.75], [12.38, 9.22, 9.37], [5.47, 11.7, 12.24], [8.5, 2.71, 10.82], [8.17, 4.63, 3.63], [10.83, 11.04, 3.01], [3.68, 9.68, 4.44], [0.74, 12.17, 9.04], [1.21, 6.64, 12.2], [7.32, 0.18, 6.1], [1.23, 1.6, 2.07], [6.53, 5.29, 9.6]]}}, "density": {"method": "The volume that VASP's r²SCAN+rVV10 gave after the learned potential's quench.", "known_error": "It was about 4% under the measured density in 32 chalcogenide glasses and films.", "g_per_cm3": 4.43}, "thermal_conductivity": {"method": "Calculated by the harmonic theory of Allen and Feldman, in r²SCAN+rVV10 without spin, by our plane-wave PAW DFT code. That relaxed the cell's atoms again at its volume, to 0.003 eV/Å, and found its force constants by perturbation theory, at 300 eV and Γ. They were interpolated to 4×4×4 wavevectors, with the long-ranged forces of the Born charges. A mode's diffusivity sums its couplings to the others by the heat flux, and we gave that sum's delta function a Gaussian's standard deviation of 0.52 meV, which is four spacings of the lower half of the modes. The modes have Bose–Einstein statistics, and the structure is frozen at every temperature. Anharmonicity, the long free paths of sound waves, any electrons' heat and a film's interfaces are left out.", "known_error": "It usually reads low, and it failed its check on changes. For about 35 chalcogenide glasses and films at room temperature, it gave a median of about 0.75 of the measured value, and 0.6 to 1.15 for eight in ten. Most bulk selenides read about 0.7, as did Ge₂Sb₂Te₅, the best-measured film, while one laboratory's films and two Te-rich glasses mostly read high. It followed the changes among bulk Ge–Ga–Se glasses, but among like tellurides it did worse than assuming none. Other temperatures are unchecked, and many such glasses soften or crystallise below 600 K.", "at_300_k_w_per_m_k": 0.226, "along_x_y_and_z_at_300_k_w_per_m_k": [0.225, 0.228, 0.225], "by_temperature_w_per_m_k": {"100 K": 0.192, "150 K": 0.211, "200 K": 0.22, "250 K": 0.224, "300 K": 0.226, "400 K": 0.229, "500 K": 0.23, "600 K": 0.23}}, "dielectric_response": {"method": "Perturbation theory in r²SCAN+rVV10 by our DFT code, on one shifted k-point, with the ions' part from the harmonic modes at Γ. One soft mode can dominate that part in a cell.", "known_error": "These weren't checked against measurements, and defect levels in a quenched cell's gap can inflate them. In 99 chalcogenide cells the electronic constant was a median 6% above that of a method in VASP, and the static one 9%. In this cell, the program warned that the k-points may be too few for this response.", "electronic_dielectric_constant": 11.3, "static_dielectric_constant": 15.1, "mean_born_charges_e": {"Ge": 0.84, "Se": -1.73, "Si": 1.46}}, "run_times": ["r²SCAN+rVV10 relaxation, perturbation theory with a field and Allen–Feldman sums in our DFT code (100 atoms): 811 s on 16 vCPUs (AMD EPYC)."]}